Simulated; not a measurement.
{"formula": "GdAg6O8Cl", "space_group": "Fm-3m", "property": "relaxed structure and formation energy", "method": {"name": "r²SCAN", "program": "dft", "known_error": "On oxides and halides in our tests, it missed measured formation enthalpies by 0.07 eV per atom and volumes by 1% on average. Its competing phases and elements may have used any of our builds. Put on one zero, their energies agreed within 0.13 meV per atom in nine of ten, but about one magnetic run in fifty ended in another state."}, "notes": ["A learned potential took the relaxation's first steps, and DFT finished it. No distortion of lower symmetry was looked for, except any that an order of spins or orbitals brings, so the crystal may be unstable against one.", "The hull is built from a list of measured and predicted phases of these elements, in the same method. Most of those were relaxed by a learned potential and then loosely by DFT, which in a few left the potential's cell as it was.", "In our tests the cohesive energies of 22 transition metals missed by 0.4 eV per atom on average, and a compound carries its elements' errors in proportion.", "The states at the Fermi level are averaged over about 0.1 eV.", "Our list of phases has no other structure of this formula, so none was compared.", "Without a U, r²SCAN can turn an insulating oxide or halide with moments into a metal.", "r²SCAN can choose the wrong magnetic order in a metal."], "caution": "Some of these results are doubtful; see the notes after them.", "values": {"formation_energy_eV_per_atom": -0.789, "energy_above_hull_meV_per_atom": 0, "cohesive_energy_eV_per_atom": 3.62, "band_gap_eV": 0.0, "states_at_fermi_level_per_eV_per_atom": 0.6, "unenhanced_sommerfeld_coefficient_mJ_per_K2_per_mol_of_atoms": 1.41, "density_g_per_cm3": 6.57, "volume_Å3_per_atom": 15.29, "magnetic_order": "ferromagnetic", "kind_of_order_is_decided_in_this_method": false, "net_moment_μB_per_formula_unit": 6.72, "dimensions_of_bonding": 3, "is_polar": false, "nearest_neighbours_Å": {"Ag–O": 2.08, "Gd–O": 2.41, "Ag–Cl": 3.51}, "neighbours": {"Ag": "4 O at 2.08 Å, 2 Gd at 3.51 Å, 8 Ag at 3.51 Å and 2 Cl at 3.51 Å", "Gd": "8 O at 2.41 Å [GdO₈ cube]", "Cl": "12 Ag at 3.51 Å", "O": "3 Ag at 2.08 Å and 1 Gd at 2.41 Å"}, "lowest_mixture_of_other_formulas": [{"formula": "GdAg2O4", "space_group": "C2/c", "share_of_atoms": 0.438, "formation_energy_eV_per_atom": -1.468, "structure_is_by_analogy": true}, {"formula": "AgO", "space_group": "P2_1/c", "share_of_atoms": 0.375, "formation_energy_eV_per_atom": -0.156, "structure_is_from": "the Materials Project"}, {"formula": "AgCl", "space_group": "Fm-3m", "share_of_atoms": 0.125, "formation_energy_eV_per_atom": -0.642, "structure_is_from": "the Materials Project"}, {"formula": "O2", "space_group": "C2/m", "share_of_atoms": 0.062, "formation_energy_eV_per_atom": -0.028, "structure_is_from": "the Materials Project"}], "energy_above_that_mixture_meV_per_atom": -6}, "structure": {"cell": {"a": 9.927}, "sites": [["Ag", "24d", 0, 0.25, 0.25], ["Gd", "4a", 0, 0, 0], ["Cl", "4b", 0.5, 0.5, 0.5], ["O", "32f", 0.1403, 0.1403, 0.1403]], "relaxed_in": "r²SCAN", "before_relaxation": {"source": "a guess, made by putting other elements into another crystal's structure, and relaxing or resizing it with learned potentials", "space_group": "Fm-3m", "cell": {"a": 9.932}, "sites": [["Ag", "24d", 0, 0.25, 0.25], ["Gd", "4a", 0, 0, 0], ["Cl", "4b", 0.5, 0.5, 0.5], ["O", "32f", 0.1399, 0.1399, 0.1399]]}}, "notes_on_the_results": {"notes": ["Another state ties with parallel spins, which are shown by convention.", "Through its 2 Cl and 4 O, Ag shares edges with 8 Ag and 2 Gd, and corners with 14 Ag (Ag–Cl–Ag 90 to 180°). Through its 8 O, Gd shares edges with 12 Ag.", "The formation energy is relative to fcc Ag, ferromagnetic hcp Gd, Cl₂ molecules and O₂ molecules.", "The relaxed crystal is itself among the listed phases, one built by analogy with a form of YCu₆ClO₈.", "The magnetic order is undecided, since the lowest states are too close to rank with confidence."]}, "run_times": {"relaxation_and_ground_state": ["The learned potential PET-OMat, first guess at the structure, which DFT may not use (16 atoms): 12 s on 4 vCPUs (AMD EPYC).", "r²SCAN single point, 16 runs (16 atoms, spin-polarised): from 13 s (5×5×5 k-mesh, light settings) to 1.9 min (4×4×4 k-mesh, light settings) on 4 vCPUs, summing to 9.6 min.", "r²SCAN single point, 5 runs (spin-polarised, light settings): from 15 s (16 atoms, 5×5×5 k-mesh) to 39 s (32 atoms, 64 k-points) on 16 vCPUs (AMD EPYC), summing to 2.2 min.", "r²SCAN relaxation, 4 runs (spin-polarised): from 14 s (16 atoms, 7×7×7 k-mesh, 2 steps) to 54 s (32 atoms, 256 k-points, 2 steps) on 16 vCPUs (AMD EPYC), summing to 2.1 min.", "r²SCAN single point with band energies (16 atoms, 8×8×8 k-mesh, bands at 45 k-points, spin-polarised): 17 s on 16 vCPUs (AMD EPYC).", "Together these used 1.9 vCPU-hours."]}}